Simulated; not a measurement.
{"formula": "Mn2CoGe", "space_group": "Imm2", "property": "dilute substitutional solute", "of": {"solute": "As"}, "method": {"name": "r²SCAN supercell, relaxed in a fixed cell and corrected for its strain", "program": "dft", "known_error": "In pure non-magnetic metals, plain r²SCAN missed 22 measured heats of solution by 0.13 eV on average and up to 0.5, 32 changes of volume by 0.6 Å³ and up to 3.8, with transition metals' the worst, and 18 bindings with a vacancy by 0.07 eV and up to 0.2, and all three heats at saturation were 0.3 to 0.7 eV too high; no compound was checked; no magnet was checked in this functional."}, "notes": ["One atom of As took the place of one of Ge or Co or Mn in an antiferromagnetic supercell of 64 atoms that repeats every 10.4 Å, and the atoms were relaxed in the fixed cell. Each of four unlike sites was calculated.", "An element's sites are numbered in the order in which the structure lists them.", "The remaining notes are on the crystal's structure and ground state.", "r²SCAN puts the magnetic metals Cr, Fe and Co too low in energy beside many of their compounds, so one that has been made can seem unstable, most of all where that element is among its competing phases.", "r²SCAN can give a metal moments that are too large, or that the real one lacks, and can choose the wrong order.", "r²SCAN's large moments on Mn made several metals' volumes over 5% too large in our tests."], "caution": "The crystal's structure or ground state is in some doubt; see the notes after the results.", "values": {"replaces": "Ge", "heat_of_solution_from_its_element_eV": 0.05, "chemical_potential_of_the_replaced_atom_for_that_heat_from_its_element_eV": -0.23, "heat_of_solution_at_saturation_eV": 0.87, "change_of_volume_Å3_per_solute_atom": 1.8}, "structure": {"cell": {"a": 3.331, "b": 3.972, "c": 7.922}, "sites": [["Mn", "2a", 0, 0, 0], ["Mn", "2b", 0, 0.5, 0.2505], ["Co", "2a", 0, 0, 0.5023], ["Ge", "2b", 0, 0.5, 0.7566]], "relaxed_in": "r²SCAN", "starting_structure": "a calculated one from the Materials Project"}, "ground_state": {"method": "r²SCAN", "program": "dft", "energy_above_hull_meV_per_atom": 92, "magnetic_order": "antiferromagnetic"}, "notes_on_the_results": {"notes": ["Its heat of solution on Ge is 0.05 eV, counted from black As (space group Cmce, not its usual form). By these energies the host lies above a mixture of other phases, and so can't grow in equilibrium. The conditions that those would set stand in for its growth, with a chemical potential, counted from the element at 0 K, of −0.23 eV for Ge. The heat would be 0.70 eV on Co, 0.95 eV on Mn1 and 1.60 eV on Mn2. At saturation the heat on Ge is 0.87 eV, with chemical potentials, counted from the elements at 0 K, of −0.82 eV for As and −0.23 eV for Ge, in equilibrium with solid Mn₂Co from our own calculations, solid Mn₅Ge₃ from the Materials Project, solid Co₂MnGe from the Materials Project and solid Mn₃As₂ from our own calculations. That heat depends on how stable solid Mn₂Co and solid Mn₃As₂ really are, for which only a predicted structure was used. The higher the heat at saturation, the less dissolves. The host lies 92 meV per atom above its competing phases of other formulas, and is taken as level with them for the chemical potentials, which is a convention: setting them by the host and some of those phases could move a heat by many times that much.", "With the As on Ge, relaxing moves the nearest atoms: 4 Co by 0.02 Å outwards; 8 Mn by under 0.01 Å on average. The As stays on the site, and as nearest neighbours has 8 Mn at 2.58 to 2.78 Å and 4 Co at 2.60 to 2.84 Å. By the cell's stress and the host's bulk modulus, each atom of As would swell the crystal by 1.8 Å³, or 14% of a mean atom's volume. The As itself has next to no moment. The cell has a net moment of 0.36 μB.", "On Co the As would change the volume by +9.6 Å³, and has 8 Mn at 2.51 to 2.74 Å and 4 Ge at 2.83 to 2.88 Å. On Mn1 it would change the volume by +7.0 Å³, and has 4 Mn at 2.46 to 2.72 Å, 4 Co at 2.63 Å and 4 Ge at 2.88 to 2.95 Å. On Mn2 it would change the volume by +6.0 Å³, and has 4 Mn at 2.60 to 2.65 Å, 4 Ge at 2.69 Å and 4 Co at 2.71 to 2.82 Å.", "No site between the atoms was calculated. Each cell was relaxed again after the As had been pushed 0.3 Å off its place, so that no symmetry could hold it. That gained no more than 0.02 eV. A lower form may still have been missed. Zero-point motion and the entropy of vibrations are left out.", "The remaining notes are on the crystal's structure and ground state.", "The crystal's relaxation began in space group F-43m with 4 atoms in the primitive cell, and didn't keep that symmetry.", "Against the structure on which the magnetic orders were first compared, the lowest one's relaxation strains the crystal by up to 28.0%."]}, "run_times": {"this_property": ["Choice of a supercell: 2 s on 16 vCPUs (AMD EPYC).", "r²SCAN single point (8 atoms, 1,536 k-points, spin-polarised): 16 s on 16 vCPUs (AMD EPYC).", "r²SCAN single point, 6 runs (spin-polarised): from 21 s (8 atoms, 1,536 k-points) to 7.9 min (64 atoms, 192 k-points) on 16 vCPUs (AMD EPYC), summing to 24 min.", "r²SCAN relaxation in a fixed cell, 12 runs (64 atoms, 16 k-points, spin-polarised): from 69 s (4 steps) to 3.2 min (6 steps) on 16 vCPUs (AMD EPYC), summing to 24 min.", "Together these used 13 vCPU-hours.", "Its runs, timed or not, include those on the perfect crystal, but not any shared ones behind its elements' energies and its competing phases."]}}